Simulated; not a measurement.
{"formula": "CrAlGe", "space_group": "Fdd2", "property": "a calculation that gave no result", "of": {"calculation": "magnetocrystalline anisotropy", "settings": {"functional": "r2SCAN", "self-consistent": false}}, "method": {"name": "magnetocrystalline anisotropy, for the crystal as relaxed in r²SCAN", "program": "dft"}, "notes": ["The remaining notes are on the crystal's structure and ground state.", "r²SCAN puts the magnetic metals Cr, Fe and Co too low in energy beside many of their compounds, so one that has been made can seem unstable, most of all where that element is among its competing phases.", "r²SCAN can give a metal moments that are too large, or that the real one lacks, and can choose the wrong order.", "r²SCAN's large moments on Cr made several metals' volumes over 5% too large in our tests."], "caution": "The crystal's structure or ground state is in some doubt; see the notes after the results.", "structure": {"cell": {"a": 4.772, "b": 8.831, "c": 8.377}, "sites": [["Cr", "8a", 0, 0, 0], ["Al", "8a", 0, 0, 0.3377], ["Ge", "8a", 0, 0, 0.6659]], "relaxed_in": "r²SCAN", "starting_structure": "a calculated one from the Alexandria database"}, "ground_state": {"method": "r²SCAN", "program": "dft", "energy_above_hull_meV_per_atom": 108, "magnetic_order": "antiferromagnetic"}, "notes_on_the_results": {"notes": ["The anisotropy is not settled, since the spins' response to spin–orbit coupling comes out unstable. An unstable response may be the method's fault, or the calculated collinear order may be no minimum.", "The remaining notes are on the crystal's structure and ground state.", "Another structure of this formula, one built by analogy with a form of MnAlGe, in space group P4/nmm, lies 50 meV per atom below the crystal."]}, "run_times": {"this_calculation": ["r²SCAN single point with force-theorem magnetic anisotropy, stopped by an error, 3 runs (6 atoms, 8×8×8 k-mesh, spin-polarised): 51 to 62 s each on 16 vCPUs (AMD EPYC), summing to 2.8 min."]}}